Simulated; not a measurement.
{"formula": "Sr4FeRh2O9", "space_group": "P321", "property": "Bader charges", "method": {"name": "r²SCAN+U (U = 2.5 eV on Fe), with Bader's analysis of the density", "program": "our DFT code", "known_error": "In our tests on over 100 crystals, our DFT code's and VASP's mean charges of an element differed by 0.01 e in the median, and by about 0.3 e at most, in perchlorates, where our DFT code's match a calculation with all the electrons."}, "notes": ["Sites are numbered by element in the order of the structure's list, and are given only where an element's atoms differ by 0.05 e or more.", "A Bader charge is not an oxidation state: in a salt it's usually smaller, and in an alloy it also counts how the atoms share the space.", "Our own script averages the atoms' charges, and gives any maximum of the density on a bond between two like atoms of a non-metal or metalloid to those atoms.", "The remaining notes are on the crystal's structure and ground state.", "r²SCAN+U can choose the wrong magnetic order, or give one to a crystal that really has none."], "caution": "The crystal's structure or ground state is in some doubt; see the notes after the results.", "structure": {"cell": {"a": 9.639, "c": 8.008}, "sites": [["Sr", "3e", 0.3648, 0, 0], ["Sr", "3f", 0.3262, 0, 0.5], ["Sr", "6g", 0.0277, 0.6961, 0.7547], ["Fe", "1a", 0, 0, 0], ["Fe", "2d", "1/3", "2/3", 0.2357], ["Rh", "2c", 0, 0, 0.3389], ["Rh", "2d", "1/3", "2/3", 0.5719], ["Rh", "2d", "1/3", "2/3", 0.8945], ["O", "3f", 0.8366, 0, 0.5], ["O", "6g", 0.0064, 0.1612, 0.1771], ["O", "6g", 0.1563, 0.5099, 0.7346], ["O", "6g", 0.1826, 0.6834, 0.0545], ["O", "6g", 0.1905, 0.6887, 0.4103]], "relaxed_in": "r²SCAN+U (U = 2.5 eV on Fe)", "starting_structure": "a calculated one from the Materials Project"}, "values": {"mean_charges_e": {"Sr": 1.62, "Fe": 1.78, "Rh": 1.37, "O": -1.22}, "charges_of_unlike_sites_e": {"Rh1": 1.37, "Rh2": 1.4, "Rh3": 1.35, "O1": -1.16, "O2": -1.25, "O3": -1.2, "O4": -1.25, "O5": -1.21}, "mean_basin_volumes_Å3": {"Sr": 16.2, "Fe": 9.1, "Rh": 10.9, "O": 13.2}}, "ground_state": {"method": "r²SCAN+U", "program": "our DFT code", "energy_above_hull_meV_per_atom": 0, "magnetic_order": "ferrimagnetic", "kind_of_order_is_decided_in_this_method": false}, "notes_on_the_results": {"notes": ["The remaining notes are on the crystal's structure and ground state.", "The magnetic order is undecided, since the lowest states are too close to rank with confidence.", "The crystal has moments on Rh, which has no U, and in our tests on such compounds the gap in r²SCAN+U was typically a third of HSE06's.", "The ground state leaves out spin–orbit coupling, which is strong on Rh, and can change or remove the moments, and with them the order and any gap."]}, "run_times": {"this_property": ["Our DFT code, r²SCAN+U single point with Bader charges (48 atoms, 72 k-points, spin-polarised): 2.3 min on 16 vCPUs (AMD EPYC)."]}}